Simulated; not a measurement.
{"formula": "PtAlTaO6", "space_group": "P4_2nm", "property": "Seebeck coefficient against doping and temperature", "of": {"carriers": "holes"}, "method": {"name": "Boltzmann equation at a constant relaxation time, on HSE06's bands with spin–orbit coupling, as our own script fitted them to its levels and r²SCAN's", "program": "The DFT code and BoltzTraP2 26.3.1", "known_error": "In our only tests with gaps over 1 eV in r²SCAN, on three oxides and TiCoSb, whose gaps reach 2.2 eV, it fell short of all 14 measured coefficients, typically by a third. Our checks add no k-points between the lines that a note describes, so a value can occasionally be off by several times what they show, above all where many bands cross near an edge, as in a supercell."}, "notes": ["Each mass is that of one parabolic band with as many holes and the same conductivity or Seebeck coefficient.", "The values without an axis are for grains of all orientations side by side.", "While one sign of carrier conducts, the coefficient depends on how the relaxation time changes with energy, and not on its length. The second set of values has scattering in proportion to the density of states, which in doped crystals missed measurements by more, nearly always falling short, and sometimes had the wrong sign.", "Doping only moves the Fermi level in the static crystal's bands, which is crude at 10²¹ per cm³. Phonon drag and polarons are left out, and whether the crystal can be so doped or so heated isn't calculated.", "The remaining notes are on the crystal's structure and ground state.", "In our tests on compounds of Rh, Ir, Pd, Pt or Au with oxygen or a halogen, the gap in r²SCAN was typically 30 to 50% narrower than HSE06's, which may itself be too wide."], "caution": "Some of these results are doubtful; see the notes after them.", "structure": {"cell": {"a": 4.58, "c": 9.005}, "sites": [["Pt", "2a", 0, 0, 0], ["Al", "2a", 0, 0, 0.334], ["Ta", "2a", 0, 0, 0.6698], ["O", "4c", 0.1902, 0.1902, 0.4968], ["O", "4c", 0.1906, 0.1906, 0.1745], ["O", "4c", 0.2064, 0.2064, 0.8287]], "relaxed_in": "r²SCAN", "starting_structure": "a calculated one from the Alexandria database"}, "values": {"net_doping_per_cm3": [1e+18, 1e+19, 1e+20, 1e+21], "seebeck_coefficient_microvolt_per_K": {"300 K": [744, 546, 347, 148], "600 K": [797, 598, 400, 201], "900 K": [823, 624, 426, 226]}, "seebeck_coefficient_with_scattering_by_density_of_states_microvolt_per_K": {"300 K": [735, 536, 338, 134], "600 K": [774, 576, 377, 175], "900 K": [802, 604, 405, 205]}, "seebeck_coefficient_by_axis_microvolt_per_K": {"a": {"300 K": [743, 544, 346, 146], "600 K": [793, 594, 396, 196], "900 K": [818, 620, 421, 221]}, "c": {"300 K": [780, 582, 384, 195], "600 K": [861, 663, 464, 265], "900 K": [880, 681, 482, 281]}}, "conductivity_over_relaxation_time_1e18_per_ohm_m_s": {"300 K": [0.0072, 0.072, 0.72, 7.3], "600 K": [0.0065, 0.065, 0.65, 6.3], "900 K": [0.0055, 0.055, 0.55, 5.2]}, "conductivity_over_relaxation_time_by_axis_1e18_per_ohm_m_s": {"a": {"300 K": [0.01, 0.1, 1.0, 10], "600 K": [0.0093, 0.093, 0.92, 8.9], "900 K": [0.0076, 0.076, 0.76, 7.2]}, "c": {"300 K": [0.0008, 0.008, 0.081, 0.91], "600 K": [0.0011, 0.011, 0.11, 1.2], "900 K": [0.0013, 0.013, 0.13, 1.3]}}, "fermi_level_below_the_valence_band_top_eV": {"300 K": [-0.17, -0.11, -0.05, 0.03], "600 K": [-0.38, -0.26, -0.14, 0.0], "900 K": [-0.61, -0.43, -0.25, -0.06]}, "conductivity_mass_in_electron_masses": {"300 K": [3.9, 3.9, 3.9, 3.9], "600 K": [4.3, 4.3, 4.3, 4.5], "900 K": [5.1, 5.1, 5.2, 5.4]}, "seebeck_mass_in_electron_masses": {"300 K": [7.0, 7.0, 6.9, 6.0], "600 K": [5.2, 5.2, 5.2, 4.8], "900 K": [4.3, 4.3, 4.2, 4.0]}, "highest_power_factor_over_relaxation_time_1e10_W_per_m_K2_s": {"300 K": 16, "600 K": 25, "900 K": 27}, "doping_at_that_power_factor_per_cm3": {"300 K": 8e+20, "600 K": 1e+21, "900 K": 1e+21}, "seebeck_coefficient_at_that_power_factor_microvolt_per_K": {"300 K": 171, "600 K": 201, "900 K": 226}, "gap_of_these_bands_eV": 2.83}, "ground_state": {"method": "r²SCAN", "program": "dft", "energy_above_hull_meV_per_atom": 28, "magnetic_order": "none"}, "notes_on_the_results": {"notes": ["The bands are r²SCAN's, corrected by a fit to HSE06's own levels at 36 k-points. Near the edges the fit misses a point that is left out of it by about 3 meV, on average.", "The bands have a gap of 2.83 eV, against a gap of 1.54 eV in r²SCAN with spin–orbit coupling.", "Within 0.3 eV of their top, the valence bands have maxima at A (one valley), at M (one valley, 0.01 eV lower), at a point near k = (0.07, 0.07, 0.5) (one valley, in one spin–orbit branch, 0.12 eV lower) and at Z (one valley, shared by 3 bands of one spin, 0.15 eV lower). Here k is in the reciprocal axes of the conventional cell. Valleys with a barrier of under 15 meV between them count as one. Where the coupling parts the spins, a valley that is named for a point may lie beside it. Where two bands cross, the interpolation can make the crossing look like a valley.", "The sums count the calculated bands' states within 1.2 eV of the band edges, with BoltzTraP2's limit on the Fermi function's argument (fd._FD_XMAX) set to 60. For the second set, our script finds the mean squared velocity at each energy in bins of 0.005 meV, on up to eight randomly shifted k-meshes.", "BoltzTraP2 interpolated the bands from 290 k-points that symmetry leaves distinct, and misses further points near the edges by about 4 meV. The crystal's lattice planes lie up to 9.0 Å apart, so each k-point near a band edge was put on a line of 12 across the zone, at right angles to those planes. As a check, the sums were repeated with lines of half as many, and with a Fourier series that is smoother from one line to the next, each time with other random shifts. That changes the given tables of Seebeck coefficients and conductivities by 2% or less, with a coefficient's size taken as at least 86 μV/K and at most 500.", "The highest power factor is sought among the dopings of 10¹⁷ to 10²¹ per cm³ that give the coefficient the carriers' own sign, and leave the Fermi level within 0.5 eV of the gap. At 600 and 900 K it is still rising at one of those limits."]}, "run_times": {"this_property": ["r²SCAN+SOC single point with band energies, 5 runs (18 atoms, 75 k-points): from 23 s (bands at 6 k-points) to 45 s (bands at 57 k-points) on 16 vCPUs (Intel Xeon), summing to 2.8 min.", "Gaussian-process model of a hybrid's correction to the bands, 3 runs: 1 to 2 s each on 4 vCPUs (AMD EPYC), summing to 5 s.", "HSE06+SOC single point with band energies, 2 runs (18 atoms, 18 k-points, light settings): 2.1 min (bands at 18 k-points) and 4.0 min (bands at 12 k-points) on 16 vCPUs.", "r²SCAN+SOC single point with band energies, 2 runs (18 atoms, 75 k-points): 86 s (bands at 85 k-points) and 1.7 min (bands at 86 k-points) on 16 vCPUs (Intel Xeon).", "BoltzTraP2, band interpolation and Boltzmann transport, 3 runs (18 atoms, 22 bands): from 18 s to 24 s (both of those: 290 irreducible k-points) on 4 vCPUs (AMD EPYC), summing to 61 s.", "BoltzTraP2, band interpolation and search for valleys (18 atoms, 22 bands, 125 irreducible k-points): 3 s on 4 vCPUs (AMD EPYC).", "Together these used 3.2 vCPU-hours."]}}